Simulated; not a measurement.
{"step": "Si• + HF → Si–F + H", "site": "a dangling bond on Si, backed by two N and one O", "place": "4.1 Å into the amorphous Si₄O₅N₂ from interface 1, Si(001) under Si₄O₅N₂", "stack": "Si₄O₅N₂ on Si(001)", "series": ["a molecule that passivates one dangling bond and frees an H atom (at H148, a dangling bond on Si, backed by two N and one O) in a stack of Si₄O₅N₂ on Si(001), by the molecule", "the step X• + HF → X–F + H (X is the site's own atom), at the dangling bonds in a stack of Si₄O₅N₂ on Si(001)"], "model": "The clean cell has 236 atoms and is 11.5 × 11.5 Å in the plane. It repeats 18 Å of Si and 11 Å of amorphous Si₄O₅N₂, with no vacuum. In the plane the Si has r²SCAN's lattice constant (a = 5.444 Å). The film is one small, fully bonded network of about 2.4 g/cm³, which stands in for the glass. The channel's atoms with one, two and three bonds to O or N number 4, 4 and 1 at interface 1, and 4, 5 and 3 at interface 2. The cell is one of 48 networks that were annealed by switching bonds under a model of springs, with six H atoms on chosen sorts of site. The learned potential PET-MAD relaxed the lowest, and r²SCAN chose among eight for a low energy, a clean gap, a small field in the channel and a usual density. The cell was aged until 47 anneals and pushes with PET-MAD proposed nothing that r²SCAN put 0.01 eV lower. r²SCAN then relaxed its atoms and its period. A real interface has many local structures, and this is only one.", "method": "Plane-wave PAW DFT in our DFT code, with waves that fade out about a cutoff of 510 eV and end at 561, the one k-point (¼, ¼, ¼) and 0.01 eV of Gaussian smearing. A model of springs sketched routes for this step, with its possible partners and the sides from which they meet. A learned potential followed those, and proposed 3 routes. The meta-GGA r²SCAN took a single point at each one's top, and relaxed the ends of each, with all atoms free in a fixed lattice. It ran a climbing-image nudged elastic band of five inner images on 2 of them, and the one with about the lowest top is given, with a preference for the named bonds and for low ends. The screened hybrid HSE06 then relaxed that route's ends and band again. The values in the double range-separated hybrid HISS and the long-range corrected hybrid LC-ωPBE are single points on HSE06's structures. The values in r²SCAN+rVV10 and the GGA RPBE are single points on r²SCAN's structures. The periodic images of each stage's fitted dipole are removed by this study's own model of layered dielectrics. Every functional's start, top and end were solved with a search for lower electronic states. This is one step at one site of one model, and another mechanism can be lower. The energies have no vibrations, tunnelling or temperature.", "known_errors": "Against 10 measured activation energies of H₂'s reaction with dangling bonds and of the H's loss, with zero-point terms, HSE06 was 0.35 eV off on average (16% of their size). That missed our marks, but beat predicting no change between like cases. The others' mean misses were: HISS 0.36 eV (17%), r²SCAN 0.39 eV (18%). At the Si and Ge of a channel, its barriers counted from H₂ in the gas were on average 0.33 eV too low (21%), and its energies to free an H atom 0.48 eV too high (18%). Some of the measured barriers count from H₂ dissolved in the oxide, which could move that first error by 0.1 eV (6%) either way. Those are all in Si, SiGe, SiC or SiO₂, and no other material's, passivant's or step's energy was checked. In 162 cases drawn at random, a wider search from another seed found a top over 0.1 eV lower in r²SCAN for 11, by up to 1.05 eV (65% of its barrier). In 124 cases, VASP's r²SCAN barrier on the same structures differed by 0.01 eV on average (0.9%). A site alone was relaxed once from the clean stack's structure, with no search for lower forms. ", "conventions": "The reaction energy is the end's less the start's. Each is this route's own local minimum, with the reactants or the products side by side, and their lowest form can lie well under it. Atoms keep their numbers in the clean stack, but for added ones and the site's own H, which follow those, and z runs across the layers. Each near atom is given in one periodic image, so a bond may cross the cell's edge. An IAO charge is an atom's charge in our DFT code's intrinsic atomic orbitals.", "bonds_in_HSE06": {"broken": ["F237–H238"], "formed": ["Si147–F237"]}, "barrier_eV": {"HSE06": 2.1, "HISS": 2.21}, "reverse_barrier_eV": {"HSE06": 1.57, "HISS": 1.81}, "reaction_energy_eV": {"HSE06": 0.53, "HISS": 0.4}, "agreement_of_the_functionals": {"spread_of_the_barrier": "0.16 eV, or 8% of HSE06's barrier", "all_give_the_reaction_energy_one_sign": true}, "paths": {"HSE06": {"distance_along_it_angstrom": [0.0, 1.13, 1.63, 2.44, 3.29, 4.67, 5.21], "uncorrected_energy_eV": [0.0, 0.19, 0.34, 0.83, 2.1, 0.55, 0.53], "lengths_angstrom": {"Si147–F237": [3.24, 3.04, 2.92, 2.66, 1.87, 1.6, 1.6], "F237–H238": [0.95, 0.97, 0.96, 0.93, 1.08, 2.58, 2.84]}}}, "rates": {"about": "Estimates as (kT/h) exp(−barrier/kT), with any zero-point term above, and with no entropy or tunnelling. They are for atoms that already lie as at that end, so the supply of a reactant isn't in them. A barrier under 0.15 eV has none, nor has a path with no top between its ends, or an end that is held or that lies over a dip. The isotope ratio is from the harmonic partition functions of the modes above. An error of 0.1 eV is a factor of 18 at 125 °C, and of 6 at 400 °C.", "forward at 125 °C": {"log10_per_second": {"HSE06": -11.5, "HISS": -12.9}, "spread_in_decades": 2.0, "rate_over_that_with_D_for_every_moving_H": 4.3}, "forward at 400 °C": {"log10_per_second": {"HSE06": -1.3, "HISS": -2.1}, "spread_in_decades": 1.2, "rate_over_that_with_D_for_every_moving_H": 2.4}, "reverse at 125 °C": {"log10_per_second": {"HSE06": -7.9, "HISS": -11.0}, "spread_in_decades": 6.1, "rate_over_that_with_D_for_every_moving_H": 0.9}, "reverse at 400 °C": {"log10_per_second": {"HSE06": 0.8, "HISS": -1.0}, "spread_in_decades": 3.6, "rate_over_that_with_D_for_every_moving_H": 1.2}}, "electrons_in_HSE06": {"gap of Si, eV": 1.13, "start": {"iao_charges": {"F237": -0.51, "H238": 0.42, "Si147": 1.23}, "hirshfeld_spins": {"Si147": 0.67}, "localised orbitals over the valence edge of Si": [{"eV": -0.91, "spin": "up", "filling": 1.0, "largest_shares": {"Si147": 0.31, "N132": 0.06, "O186": 0.05}}, {"eV": 2.12, "spin": "down", "filling": 0.0, "largest_shares": {"Si147": 0.34}}]}, "top": {"iao_charges": {"F237": -0.43, "H238": 0.27, "Si147": 1.42}, "hirshfeld_spins": {"Si147": 0.31, "H238": 0.18, "F237": 0.15, "N132": 0.08}, "localised orbitals over the valence edge of Si": [{"eV": 0.11, "spin": "up", "filling": 1.0, "largest_shares": {"H238": 0.32, "Si147": 0.2, "F237": 0.12, "N132": 0.1}}]}, "end": {"iao_charges": {"F237": -0.55, "H238": 0.02, "Si147": 1.72}, "hirshfeld_spins": {"H238": 0.77}}}, "ends_in_HSE06": {"start": [{"atom": "F237", "bonds_angstrom": {"H238": 0.954}}, {"atom": "H238", "bonds_angstrom": {"F237": 0.954}}, {"atom": "Si147", "bonds_angstrom": {"O186": 1.626, "N140": 1.736, "N132": 1.799}, "bond_angles_degrees": [88.0, 108.7, 128.1]}], "end": [{"atom": "F237", "bonds_angstrom": {"Si147": 1.597}}, {"atom": "H238", "bonds_angstrom": {}}, {"atom": "Si147", "bonds_angstrom": {"F237": 1.597, "O186": 1.617, "N140": 1.701, "N132": 1.777}, "bond_angles_degrees": [89.4, 100.9, 102.0, 110.9, 117.3, 135.0]}]}, "near_atoms_in_HSE06_angstrom": {"start": {"H238": [-0.83, 0.11, -0.48], "F237": [-0.74, 0.4, 0.43], "Si147": [2.39, 1.08, -0.08], "N134": [-0.96, 0.05, -2.17], "N132": [1.47, 1.14, -1.63], "O186": [1.89, 0.51, 1.36], "O209": [0.48, -1.57, 2.09], "Si180": [-0.08, 1.65, -2.17], "Si155": [-1.04, -2.13, 1.95], "O212": [-1.55, -2.64, 0.47], "Si183": [1.55, -0.46, 2.63], "Si118": [-0.17, -1.5, -2.79], "O191": [-0.68, 2.91, -1.25], "O200": [-2.01, -0.97, 2.51], "N140": [3.43, -0.1, -0.82], "N139": [1.51, -1.56, -2.41], "Si163": [2.49, -0.14, -2.28], "Si157": [-2.71, -0.12, -2.17], "O185": [-2.98, -1.45, -1.31], "H144": [-0.93, 3.13, 1.59], "O192": [-3.4, 0.98, 1.41], "O202": [-3.38, 1.06, -1.28], "Si152": [-3.1, 0.18, 2.78], "N143": [-1.2, 3.96, 2.1], "Si167": [5.1, -0.24, -0.99]}, "top, those over 0.1 Å from the start": {"H238": [0.0, 0.0, 0.0], "F237": [0.61, -0.88, -0.18], "Si147": [1.85, 0.52, -0.14], "N134": [-1.01, 0.07, -2.27], "N132": [1.45, 1.15, -1.78], "O186": [2.06, 0.47, 1.49], "O209": [0.47, -1.55, 2.22], "Si183": [1.58, -0.48, 2.75], "O200": [-1.99, -0.93, 2.41], "N140": [3.26, -0.17, -0.85], "N139": [1.51, -1.54, -2.61], "Si163": [2.48, -0.11, -2.44], "H144": [-0.8, 3.24, 1.53], "Si167": [4.95, -0.22, -0.94]}, "end, those over 0.1 Å from the start": {"H238": [-0.77, 1.14, 0.83], "F237": [0.8, -1.02, -0.15], "Si147": [1.86, 0.17, -0.14], "N134": [-1.0, 0.04, -2.28], "O209": [0.45, -1.55, 2.26], "Si183": [1.54, -0.44, 2.73], "O200": [-2.02, -0.94, 2.41], "N140": [3.32, -0.31, -0.87], "N139": [1.53, -1.56, -2.66], "Si163": [2.5, -0.15, -2.43], "H144": [-0.78, 3.29, 1.53], "Si167": [5.0, -0.28, -0.97]}}, "run_times": ["r²SCAN relaxation in our DFT code (236 atoms): 60 s on 16 vCPUs (AMD EPYC).", "r²SCAN single point with a search for lower states in our DFT code, 6 runs (235 to 237 atoms): 93 to 466 s each on 16 vCPUs (AMD EPYC, Intel Xeon).", "sketches of the reaction's routes from a model of springs: 4 s on 2 vCPUs (AMD EPYC).", "searches for saddles and their ends with a learned potential, and not DFT (237 atoms): 80 s on one shared H100.", "r²SCAN single point in our DFT code, 3 runs (237 atoms): 52 to 84 s each on 16 vCPUs (AMD EPYC, Intel Xeon).", "r²SCAN relaxation of a reaction's end in our DFT code, 8 runs (235 to 237 atoms): 116 to 288 s each on 16 vCPUs (AMD EPYC, Intel Xeon).", "r²SCAN elastic band in our DFT code, 2 runs (237 atoms): 2,610 to 5,286 s each on 16 vCPUs (Intel Xeon).", "HSE06 relaxation in our DFT code (236 atoms): 245 s on 16 vCPUs (AMD EPYC).", "HSE06 single point with a search for lower states in our DFT code, 4 runs (235 to 237 atoms): 29 to 65 s each on one H200.", "HSE06 relaxation of a reaction's end in our DFT code, 4 runs (235 to 237 atoms): 13 to 26 s each on one H200.", "HSE06 elastic band in our DFT code (237 atoms): 221 s on one H200.", "HSE06 single point with a search for lower states in our DFT code, 2 runs (236 to 237 atoms): 677 to 1,547 s each on 32 vCPUs (AMD EPYC, Intel Xeon).", "HISS single point with a search for lower states in our DFT code, 4 runs (236 to 237 atoms): 468 to 2,598 s each on 32 vCPUs (AMD EPYC, Intel Xeon).", "HISS single point with a search for lower states in our DFT code, 2 runs (235 to 236 atoms): 48 to 78 s each on one H200.", "RPBE single point with a search for lower states in our DFT code, 6 runs (235 to 237 atoms): 75 to 491 s each on 16 vCPUs (AMD EPYC, Intel Xeon).", "r²SCAN+rVV10 single point with a search for lower states in our DFT code, 6 runs (235 to 237 atoms): 123 to 533 s each on 16 vCPUs (AMD EPYC, Intel Xeon).", "LC-ωPBE single point with a search for lower states in our DFT code, 4 runs (236 to 237 atoms): 1,391 to 8,420 s each on 32 vCPUs (AMD EPYC, Intel Xeon).", "LC-ωPBE single point with a search for lower states in our DFT code (236 atoms): 68 s on one H100.", "LC-ωPBE single point with a search for lower states in our DFT code (235 atoms): 110 s on one H200.", "r²SCAN displacements of hydrogen in our DFT code, 3 runs (237 atoms): 410 to 531 s each on 16 vCPUs (Intel Xeon)."]}